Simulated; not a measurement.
{"formula": "Nb6RuIn", "space_group": "Pm-3", "property": "plasma frequency and Fermi velocity", "method": {"name": "r²SCAN", "program": "The DFT code and BoltzTraP2 26.3.1", "known_error": "In our tests on 28 metals, its plasma frequencies missed the measured ones by 13% in the median and were mostly too high, most of all in the magnets Fe and FeSn, at 1.7 and 2.6 times the measured."}, "notes": ["BoltzTraP2 interpolated the bands from 589 irreducible k-points. The sums over the Fermi surface are at 300 K, without spin–orbit coupling. The plasma frequency is Drude's, unscreened. All electrons are taken to have one mean free path λ, which isn't calculated. Correlations that make electrons heavier are left out."], "values": {"plasma_frequency_eV": 3.44, "rms_fermi_velocity_1e5_m_per_s": 3.29, "resistivity_times_mean_free_path_1e-16_ohm_m2": 14.7}, "structure": {"cell": {"a": 5.218}, "sites": [["Nb", "6f", 0.241, 0, 0.5], ["Ru", "1a", 0, 0, 0], ["In", "1b", 0.5, 0.5, 0.5]], "relaxed_in": "r²SCAN", "starting_structure": "a calculated one, made by putting other elements into a structure from the Materials Project or the Crystallography Open Database and relaxing it with the learned potential PET-OMat"}, "ground_state": {"method": "r²SCAN", "program": "dft", "energy_above_hull_meV_per_atom": 14, "magnetic_order": "none"}, "notes_on_the_results": {"notes": ["On their own k-mesh, these sums have 0.74 states per eV and atom at the Fermi level."]}, "run_times": {"this_property": ["r²SCAN single point with band energies, 2 runs (8 atoms, 432 k-points): 11 s (bands at 38 k-points) and 15 s (bands at 90 k-points) on 4 vCPUs (AMD EPYC).", "r²SCAN single point with band energies, 5 runs (8 atoms, 432 k-points): from 9 s (bands at 226 k-points) to 14 s (bands at 589 k-points) on 16 vCPUs (AMD EPYC), summing to 62 s.", "BoltzTraP2, band interpolation and Boltzmann transport, 4 runs (8 atoms): from 3 s (5 bands, 38 irreducible k-points) to 6 s (6 bands, 226 irreducible k-points) on 4 vCPUs (AMD EPYC), summing to 17 s.", "Together these used 19 vCPU-minutes."]}}